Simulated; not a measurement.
{"formula": "LaYRu2Sn2", "space_group": "Cm", "property": "Mössbauer parameters", "of": {"nucleus": "119Sn"}, "method": {"name": "r²SCAN", "program": "dft", "known_error": "In our tests its isomer shifts missed 27 measured ones by 0.12 mm/s on average, and its splittings were typically a quarter off, and too large for tin(II)."}, "notes": ["The parameters are for atoms at rest. Velocities are for the γ ray of 23.87 keV. The splitting has the sign of eQVzz, for the excited level's tabulated quadrupole moment Q of −132 mb (Stone, IAEA, INDC(NDS)-0833, 2021). A site's number counts its element's sites in the structure's order.", "The isomer shift is against CaSnO₃ or SnO₂, from the density at the nucleus by a straight line that is fitted to the measured shifts of 27 sites. How well it ranks similar crystals hasn't been tested.", "Spin–orbit coupling is left out, which can move the gradients at and beside Sn. In our tests it moved some heavy elements' by next to nothing, and Bi's in Bi₂Se₃ by over half.", "Where the asymmetry is near 1, the signs and Vzz's axis say little."], "values": {"sites": {"Sn1": {"isomer_shift_mm_per_s": 1.83, "quadrupole_splitting_mm_per_s": -1.78, "Vzz_1e21_V_per_m2": 19.1, "asymmetry": 0.88, "Vzz_axis": "at 81° to its shortest bond (to Ru)"}, "Sn2": {"isomer_shift_mm_per_s": 1.78, "quadrupole_splitting_mm_per_s": 1.88, "Vzz_1e21_V_per_m2": -20.4, "asymmetry": 0.83, "Vzz_axis": "along b"}}, "mean_isomer_shift_mm_per_s": 1.8}, "structure": {"cell": {"a": 11.611, "b": 4.767, "c": 5.19, "beta": 102.99}, "sites": [["La", "2a", 0, 0, 0], ["Y", "2a", 0.258, 0, 0.6468], ["Ru", "2a", 0.3271, 0, 0.1918], ["Ru", "2a", 0.9429, 0, 0.4933], ["Sn", "2a", 0.5453, 0, 0.5083], ["Sn", "2a", 0.7262, 0, 0.1433]], "relaxed_in": "r²SCAN", "starting_structure": "a guess, made by putting other elements into another crystal's structure, and relaxing or resizing it with learned potentials"}, "ground_state": {"method": "r²SCAN", "program": "dft", "energy_above_hull_meV_per_atom": 72, "magnetic_order": "none"}, "notes_on_the_results": {"notes": ["By Löwdin's projections, Sn1's valence shell holds 1.37 s and 2.81 p electrons, of which the p orbital along the axis of Vzz holds 0.83 electrons, and the two across it 0.99 each on average; Sn2's valence shell holds 1.35 s and 2.85 p electrons, of which the p orbital along the axis of Vzz holds 1.06 electrons, and the two across it 0.90 each on average. These counts move charge from anions to cations, so they compare only between sites with like neighbours, and to about 0.03 electron. In our tests an imbalance of under 0.2 electron followed the gradient poorly. In a few test crystals an s electron was worth about +3.6 mm/s of shift, and a p electron −0.4."]}, "run_times": {"this_property": ["r²SCAN single point with electric field gradients, 2 runs (6 atoms): 18 s (1,350 k-points) and 55 s (3,120 k-points) on 16 vCPUs (AMD EPYC).", "r²SCAN single point (6 atoms, 750 k-points): 20 s on 16 vCPUs (AMD EPYC).", "Together these used 25 vCPU-minutes."]}}